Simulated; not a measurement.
{"formula": "ZrTi3N4", "space_group": "Pm-3m", "property": "dilute substitutional solute", "of": {"solute": "La"}, "method": {"name": "r²SCAN supercell, relaxed in a fixed cell and corrected for its strain", "program": "dft", "known_error": "In pure non-magnetic metals, plain r²SCAN missed 22 measured heats of solution by 0.13 eV on average and up to 0.5, 32 changes of volume by 0.6 Å³ and up to 3.8, with transition metals' the worst, and 18 bindings with a vacancy by 0.07 eV and up to 0.2, and all three heats at saturation were 0.3 to 0.7 eV too high; no compound was checked."}, "notes": ["One atom of La took the place of one of Ti or Zr or N in a supercell of 72 atoms that repeats every 9.7 Å, and the atoms were relaxed in the fixed cell. Each of four unlike sites was calculated.", "No site between the atoms was calculated. Each relaxation kept its starting symmetry, so a lower form with less would have been missed. Zero-point motion and the entropy of vibrations are left out.", "Only the kinds of vacancy beside the solute were calculated, and the host's commonest may be another.", "An element's sites are numbered in the order in which the structure lists them."], "caution": "Some of these results are doubtful; see the notes after them.", "structure": {"cell": {"a": 4.343}, "sites": [["Zr", "1a", 0, 0, 0], ["Ti", "3c", 0, 0.5, 0.5], ["N", "1b", 0.5, 0.5, 0.5], ["N", "3d", 0.5, 0, 0]], "relaxed_in": "r²SCAN", "starting_structure": "an ordered model of a disordered alloy, made by putting other elements into a structure from the Materials Project or the Crystallography Open Database and relaxing it with the learned potential PET-OMat"}, "values": {"replaces": "Ti", "heat_of_solution_from_its_element_eV": 0.18, "chemical_potential_of_the_replaced_atom_for_that_heat_from_its_element_eV": -2.86, "heat_of_solution_at_saturation_eV": 2.28, "change_of_volume_Å3_per_solute_atom": 15.5, "strongest_binding_with_a_neighbouring_vacancy_that_is_not_rare_at_that_chemical_potential_eV": 0.22, "that_vacancy_is_of": "Ti"}, "ground_state": {"method": "r²SCAN", "program": "dft", "energy_above_hull_meV_per_atom": 74, "magnetic_order": "none"}, "notes_on_the_results": {"notes": ["Its heat of solution on Ti is 0.18 eV, counted from double hcp La (space group P6_3/mmc). That is for the growth of the host that favours the solute most, with a chemical potential, counted from the element at 0 K, of −2.86 eV for Ti, in equilibrium with N₂ gas at 1000 K and 1 bar and solid ZrN from our own calculations. It would be 1.92 eV on Zr, 8.67 eV on N1 and 12.71 eV on N2, in the growth that favours each. So those differences aren't site preferences. In a growth in which the host is poorest in Ti, the La prefers the site of Ti to that of Zr by 1.74 eV. In a growth in which the host is poorest in Zr, the La prefers the site of Ti to that of Zr by 1.74 eV. In a growth in which the host is poorest in N, the La prefers the site of Ti to that of Zr by 1.74 eV. At saturation the heat on Ti is 2.28 eV, with chemical potentials, counted from the elements at 0 K, of −0.21 eV for La and −0.97 eV for Ti, in equilibrium with solid TiN from the Materials Project and solid LaZrN₂ from Alexandria. That heat depends on how stable solid LaZrN₂ really is, for which only a predicted structure was used. The higher that is, the less dissolves. The host lies 74 meV per atom above its competing phases, which set the chemical potentials. Its own atoms' are on average that much higher, and one element's may be several times that, which would shift the heats.", "Relaxing moves the nearest atoms: 6 N by 0.22 Å outwards on average. By the cell's stress and the host's bulk modulus, each atom of La would swell the crystal by 15.5 Å³, or 151% of a mean atom's volume. For the fixed cell's strain, 0.18 eV has been taken off its energy there. For so large a misfit, larger cells changed the heats by up to 0.2 eV in our tests. No moment was put on the solute.", "Its binding energy with a vacancy of Ti at 3.07 Å is 0.22 eV, so they attract. There the La, which is on Ti, moves 0.12 Å towards the empty site. With other neighbours it is 0.22 eV for N1 at 2.17 Å and −0.02 eV for N2 at 2.17 Å. Each is counted from the solute and the vacancy in cells of their own, with every cell corrected for its strain. A lone vacancy takes −0.27 eV on Ti, 1.77 eV on N1 and 2.11 eV on N2, in the growth for which the heat of solution is given. A kind that takes over 0.3 eV more than the cheapest is rare, and its binding doesn't count."]}, "run_times": {"this_property": ["Choice of a supercell: 3 s on 16 vCPUs (AMD EPYC).", "r²SCAN single point (8 atoms, 1,944 k-points): 72 s on 4 vCPUs (AMD EPYC).", "r²SCAN single point, 22 runs: from 25 s (8 atoms, 1,944 k-points) to 7.4 min (71 atoms, 6×6×6 k-mesh) on 16 vCPUs (AMD EPYC), summing to 50 min.", "r²SCAN relaxation in a fixed cell, 20 runs (3×3×3 k-mesh): from 21 s (72 atoms, 4 steps) to 2.1 min (72 atoms, 5 steps) on 16 vCPUs, summing to 20 min.", "Together these used 19 vCPU-hours.", "Its runs, timed or not, include those on the perfect crystal, but not any shared ones behind its elements' energies and its competing phases."]}}